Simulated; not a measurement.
{"formula": "FeTiO3", "space_group": "Cmcm", "property": "refractive index and optical absorption", "method": {"name": "r²SCAN+U by independent particles, moved to HSE06's gap, without excitons, local fields, phonons or spin–orbit coupling", "program": "dft", "known_error": "We have no test on magnets, and in our tests on 54 other crystals with direct gaps over 1.2 eV, it missed the refractive index measured below the gap by 3% on average."}, "notes": ["In a magnet one shift for all transitions is crude, and those within an ion's own shell, which colour many such crystals, are missing.", "The onsets share the error of HSE06's gap. In our tests on 44 magnetic insulators of 3d metals, HSE06 missed the measured gap, mostly an edge of absorption, by 0.7 eV on average, and was usually too wide.", "The remaining notes are on the crystal's structure and ground state.", "In our tests on oxides, the gap in r²SCAN with a U missed measured ones by 0.5 eV on average, and was about as often too wide as too narrow.", "r²SCAN+U can choose the wrong magnetic order, or give one to a crystal that really has none."], "caution": "The crystal's structure or ground state is in some doubt; see the notes after the results.", "values": {"refractive_index_at_long_wavelengths": 1.93, "electronic_permittivity": 3.74, "refractive_index_at_589_nm": 2.0, "refractive_index_at_589_nm_by_polarisation": {"along a": 1.96, "along b": 2.08, "along c": 1.97}, "birefringence_at_long_wavelengths": 0.13, "birefringence_at_589_nm": 0.124, "abbe_number": null, "onset_of_direct_absorption_at_1_per_μm_eV": 2.99, "onset_above_band_gap_eV": 0.53, "onset_of_direct_absorption_at_10_per_μm_eV": 3.02, "direct_absorption_at_589_nm_per_μm": 0, "efficiency_of_an_ideal_solar_cell_0.5_μm_thick_by_direct_absorption_percent": 3.2}, "measured": ["Measured on FeTiO3 (ilmenite, R-3): refractive index 2.7 (at 589 nm, in the basal plane)."], "structure": {"cell": {"a": 5.331, "b": 10.402, "c": 5.334}, "sites": [["Fe", "4c", 0, 0.0875, 0.25], ["Ti", "4c", 0, 0.4348, 0.25], ["O", "4c", 0, 0.2695, 0.25], ["O", "8e", 0.2625, 0, 0]], "relaxed_in": "r²SCAN+U (U = 2.5 eV on Fe and 1.4 eV on Ti)", "starting_structure": "a calculated one from the Materials Project"}, "ground_state": {"method": "r²SCAN+U", "program": "dft", "energy_above_hull_meV_per_atom": 76, "magnetic_order": "antiferromagnetic"}, "notes_on_the_results": {"notes": ["Every transition is moved up by 0.53 eV, which makes the least direct gap 2.51 eV, as in HSE06. The band gap in HSE06 is 2.45 eV, and without phonons nothing is absorbed between the two.", "The transition across r²SCAN+U's least direct gap is forbidden or nearly so: its Kane energy 2|p|²/m is under 0.01 eV. No transition at that point up to 3.0 eV higher has a mean Kane energy of 1 eV.", "Direct absorption that is under 1 per μm, but can still matter in a thick piece, begins at the least direct gap of 2.51 eV.", "Some polarisation reaches 1 per μm at 2.98 eV, and each has done so by 3.37 eV. But they don't all reach it at once until 3.54 eV. By axis, it is first reached at 2.98 eV along a, 3.36 eV along b and 3.00 eV along c.", "Up to 10 eV, the mean ε₂, smoothed by 0.1 eV, has peaks of 0.69 at 3.1 eV, 6.4 at 6.7 eV and 4.8 at 8.7 eV.", "The mean index rises by 0.0637 from 656 to 486 nm, for an Abbe number of 15.7, which doesn't count, since the crystal absorbs at or near those wavelengths.", "Sunlight (AM1.5G) offers 6.8 mA/cm² above the band gap of 2.45 eV, of which a film 500 nm thick on a mirror, with no reflection at its front, absorbs 1.6 by direct transitions. With only the radiative loss of a perfect absorber with that gap, a film's efficiency would be 3.2%.", "The remaining notes are on the crystal's structure and ground state.", "The crystal's relaxation began in space group P-1 with 10 atoms in the primitive cell, and ended within 0.03 Å of the higher symmetry of space group Cmcm.", "The crystal lies 76 meV per atom above another structure of this formula, one from the Materials Project in space group P-1."]}, "run_times": {"this_property": ["HSE06 single point with band energies (20 atoms, 24 k-points, bands at 5 k-points, spin-polarised): 37 s on 16 vCPUs (AMD EPYC).", "r²SCAN+U single point with independent-particle optics, 2 runs (20 atoms, 144 k-points, spin-polarised): 38 s (1 k-point for the optics, 70 empty bands) and 27 min (103 empty bands, k·p interpolation between the k-points) on 16 vCPUs (AMD EPYC).", "Together these used 7.5 vCPU-hours."]}}